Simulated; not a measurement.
{"formula": "LaIr2O6", "space_group": "P-31m", "property": "phonon spectrum", "method": {"name": "harmonic phonons by finite displacements in r²SCAN", "program": "The DFT code for the forces and phonopy 4.13 for the interpolation, with our own scripts for the force constants and sums", "known_error": "In our tests of r²SCAN on magnetic insulators, mostly with a U, the highest optical frequency at Γ, without any longitudinal shift, was typically 1% from the measured one and at worst 35% (17 crystals), and the entropy, which lacks the spins' part, up to 22% too low (4)."}, "notes": ["The force constants are from frozen waves at 6 distinct wavevectors, on a superlattice that is at least 10 Å across.", "The LO–TO splitting is from Born charges and ε∞ found by perturbation theory with PBEsol+U, on the crystal as relaxed in PBEsol+U, with a U of 2.5 eV on Ir, so the longitudinal modes and the highest frequency are less sure than the rest.", "The sums over the modes are given whether or not the crystal survives to each temperature, and leave out anharmonicity, thermal expansion and the spins' part.", "An instability between the calculated wavevectors could be missed, as could a weak one to a uniform strain.", "The Debye temperature is that of a Debye spectrum with the same mean frequency, and can lie far from the usual one, which rests on the sound waves.", "The dispersion's lines are in the reciprocal axes of the conventional cell, and run from Γ up to the wave that doubles the primitive cell. A point with * is interpolated, which is least sure for the lowest branches, and can make a real mode imaginary. At ζ = 0 the longitudinal modes have their shift for that direction.", "The values leave out spin–orbit coupling.", "The remaining notes are on the crystal's structure and ground state.", "The ground state's two gaps alone don't show whether spin–orbit coupling has inverted the bands.", "With spin–orbit coupling a gap in r²SCAN is usually too narrow, unless the bands are inverted, so it needn't be nearer the real one than the gap without.", "The magnetic orders were compared without spin–orbit coupling, which is strong on Ir, and can change which is lowest.", "r²SCAN can choose the wrong magnetic order, or give one to a crystal that really has none."], "caution": "The crystal's structure or ground state is in some doubt; see the notes after the results.", "values": {"has_imaginary_modes": false, "highest_frequency_cm-1": 682, "optical_frequencies_at_gamma_cm-1": [95, 110, 110, 162, 227, 227, 230, 283, 283, 300, 300, 353, 448, 495, 495, 495, 495, 504, 511, 554, 554, 576, 576, 682], "frequencies_at_zone_boundary_cm-1": {"L": [40, 66, 98, 101, 108, 127, 146, 185, 209, 239, 241, 265, 295, 329, 345, 368, 493, 522, 525, 534, 537, 541, 562, 569, 576, 577, 616], "M": [57, 62, 94, 96, 98, 107, 150, 176, 211, 255, 259, 266, 311, 316, 346, 363, 491, 498, 509, 515, 532, 549, 565, 568, 572, 576, 647], "A": [64, 64, 92, 92, 92, 163, 167, 221, 221, 266, 268, 268, 321, 321, 334, 490, 490, 502, 513, 521, 521, 532, 532, 577, 577, 628, 638]}, "dispersion_cm-1": {"(ζ, 0, 0)": {"ζ = 0": [0, 0, 0, 95, 110, 112, 162, 227, 227, 230, 283, 283, 300, 307, 353, 448, 495, 495, 495, 495, 504, 511, 554, 554, 576, 597, 682], "ζ = 1/4*": [27, 48, 84, 97, 101, 107, 142, 211, 212, 249, 268, 270, 309, 311, 350, 419, 466, 488, 505, 522, 527, 543, 544, 565, 568, 586, 667], "ζ = 1/2": [57, 62, 94, 96, 98, 107, 150, 176, 211, 255, 259, 266, 311, 316, 346, 363, 491, 498, 509, 515, 532, 549, 565, 568, 572, 576, 647]}, "(ζ, ζ, 0)": {"ζ = 0": [0, 0, 0, 95, 110, 112, 162, 227, 227, 230, 283, 283, 300, 307, 353, 448, 495, 495, 495, 495, 504, 511, 554, 554, 576, 597, 682], "ζ = 1/3*": [71, 71, 88, 88, 103, 107, 163, 163, 190, 251, 282, 282, 306, 306, 337, 345, 504, 504, 506, 522, 522, 561, 561, 566, 573, 573, 646], "ζ = 1/2": [57, 62, 94, 96, 98, 107, 150, 176, 211, 255, 259, 266, 311, 316, 346, 363, 491, 498, 509, 515, 532, 549, 565, 568, 572, 576, 647]}, "(0, 0, ζ)": {"ζ = 0": [0, 0, 0, 110, 110, 137, 162, 227, 227, 242, 283, 283, 300, 300, 353, 495, 495, 495, 495, 504, 511, 539, 554, 554, 576, 576, 682], "ζ = 1/4": [40, 40, 64, 104, 104, 160, 162, 224, 224, 251, 273, 273, 313, 313, 345, 492, 492, 503, 506, 506, 512, 546, 546, 576, 576, 592, 669], "ζ = 1/2": [64, 64, 92, 92, 92, 163, 167, 221, 221, 266, 268, 268, 321, 321, 334, 490, 490, 502, 513, 521, 521, 532, 532, 577, 577, 628, 638]}}, "density_of_states": {"bin_width_cm-1": 40, "percent_of_modes": [1, 7, 12, 6, 3, 5, 10, 6, 6, 2, 1, 1, 11, 14, 12, 2, 2, 0]}, "mean_frequency_cm-1": 342, "mean_frequency_by_element_cm-1": {"La": 107, "Ir": 188, "O": 433}, "debye_temperature_of_the_mean_frequency_K": 656, "widest_gap_cm-1": 0, "zero_point_energy_meV_per_atom": 63.6, "vibrational_free_energy_meV_per_atom": {"50 K": 63, "100 K": 61, "200 K": 50, "298 K": 32, "600 K": -61, "1000 K": -239}, "vibrational_entropy_J_per_K_mol_atoms": {"50 K": 2.2, "100 K": 6.3, "200 K": 14.4, "298 K": 21.4, "600 K": 36.5, "1000 K": 48.7}, "isochoric_heat_capacity_J_per_K_mol_atoms": {"50 K": 3.9, "100 K": 8.4, "200 K": 15.3, "298 K": 19.3, "600 K": 23.2, "1000 K": 24.3}, "isochoric_specific_heat_at_298_K_J_per_g_K": 0.281, "mean_on_site_force_constant_N_per_m": {"La": 108, "Ir": 618, "O": 198}, "rms_displacement_along_one_axis_at_298_K_Å": {"La": 0.084, "Ir": 0.068, "O": 0.093}, "rms_displacement_along_one_axis_at_0_K_Å": {"La": 0.036, "Ir": 0.028, "O": 0.056}, "rms_displacement_by_axis_at_298_K_Å": {"La": {"c": 0.073, "perpendicular to c": 0.09}, "Ir": {"c": 0.075, "perpendicular to c": 0.064}, "O": {"c": 0.099, "perpendicular to c": 0.09}}}, "structure": {"cell": {"a": 5.264, "c": 5.112}, "sites": [["La", "1a", 0, 0, 0], ["Ir", "2d", "1/3", "2/3", 0.5], ["O", "6k", 0.3663, 0, 0.2927]], "relaxed_in": "r²SCAN", "starting_structure": "a calculated one from the Alexandria database"}, "ground_state": {"method": "r²SCAN", "program": "dft", "energy_above_hull_meV_per_atom": 56, "magnetic_order": "antiferromagnetic"}, "notes_on_the_results": {"notes": ["The optical frequencies at Γ are without the shift of the longitudinal modes, which takes none above the highest.", "The zone's boundary is listed only where a wave doubles the cell. The softest mode there has 53% of its kinetic energy on Ir, 34% on La and 14% on O, and moves the atoms mostly perpendicular to c.", "The spectrum has no gap wider than 6 cm⁻¹.", "The forces are those of its calculated antiferromagnetic order at 0 K.", "The remaining notes are on the crystal's structure and ground state.", "Without a U, the gap in r²SCAN of a compound with moments on an open d shell can be several times too narrow."]}, "run_times": {"this_property": ["r²SCAN single point, 41 runs (spin-polarised): from 11 s (18 atoms, 256 k-points) to 5.2 min (36 atoms, 128 k-points) on 16 vCPUs, summing to 61 min.", "PBEsol+U single point, 10 runs (18 atoms, spin-polarised): from 7 s to 31 s (both of those: 48 k-points) on 4 vCPUs, summing to 2.1 min.", "PBEsol+U search for the lowest filling of the orbitals, 2 runs (18 atoms, 12 k-points, spin-polarised, light settings): 2 to 12 s each on 4 vCPUs.", "PBEsol+U relaxation (18 atoms, 75 k-points, spin-polarised, 5 steps): 17 s on 4 vCPUs (Intel Xeon 6975P-C).", "PBEsol+U single point with band energies, 5 runs (18 atoms, 196 k-points, spin-polarised): from 11 s (bands at 6 k-points) to 94 s (bands at 19 k-points) on 4 vCPUs, summing to 3.0 min.", "PBEsol+U DFPT permittivity and Born charges with their ground state (18 atoms, 196 k-points, further k-points of its own for the field's response, spin-polarised): 1.8 min on 16 vCPUs (Intel Xeon).", "phonopy, phonon spectrum and thermal properties from given force constants (9 atoms): 3 s on 4 vCPUs (AMD EPYC).", "phonopy, phonon density of states from given force constants (9 atoms): 2 s on 4 vCPUs (AMD EPYC).", "phonopy, phonon dispersion from given force constants (9 atoms): 1 s on 4 vCPUs (AMD EPYC).", "Together these used 17 vCPU-hours."]}}